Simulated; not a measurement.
{"formula": "InP", "crystal": "InP", "space_group": "F-43m", "property": "how much a point defect lowers the lattice thermal conductivity", "of": {"defect": "Y on In's site", "site": "4a (0, 0, 0)", "charge": 0, "unpaired_electrons": 0, "guest's_distance_from_that_site_in_r²SCAN_Å": 0.01, "masses_amu": {"Y": 88.9, "In": 114.8}, "1e20_per_cm3_as_percent_of_the_atoms": 0.26}, "series": ["Defects on In's site in InP, at a charge of 0, as scatterers of heat", "Y on In's site in InP, at each charge, as a scatterer of heat", "Y on In's site in different crystals, at a charge of 0, as a scatterer of heat"], "method": {"programs": "VASP 6.6.1 for the forces, phono3py 4.13 for three-phonon scattering and the Boltzmann equation, FourPhonon 1.3 for four-phonon scattering, and our own scripts for the sum over the three lowest branches, isotope scattering (by Tamura's formula), relaxations, force constants and T-matrix", "steps": ["The defect's spin and starting structure were taken from a separate search of ours in VASP, among several structures. By that search's energies in r²SCAN+rVV10, set against HSE06's band edges, this is its stable charge for Fermi levels from 0 to 1.42 eV above the valence-band top, in a gap of 1.42 eV.", "It was relaxed in r²SCAN in supercells of 64 and 216 sites, and from r²SCAN's structure in HSE06 and in PBEsol in 64, each at that method's own lattice constants. Since one k-point can distort a defect in the small supercell, r²SCAN relaxed it there with 4 symmetric ones, and the force that one alone then leaves was taken out of the other two methods' relaxations. Its distances and stretching constants are given for the large supercell in r²SCAN, and for the small one in the other two.", "In each of those, force constants were calculated for the guest and its first neighbours, and for any far-moved or spin-bearing atoms and their neighbours, by moves of ±0.02 Å, with symmetry used for equivalent atoms. In r²SCAN's small supercell that was done for the nearest 17 atoms, out to about the second neighbours, and every method takes the outer ones' part from there. HSE06 and PBEsol take the change from the small supercell to the large one from r²SCAN. Further out, to about 12 Å, the change in the force constants comes from the defect's strain and the pure crystal's third-order constants.", "Each phonon's rate of scattering is the T-matrix's, which holds to all orders for one defect in an endless crystal (after Mingo and others, 2010). It's averaged over the defect's orientations, multiplied by the concentration, and added to the phonon's other rates. A rate that is given for a frequency is a weighted mean over the phonons within about 12% of it, each scaled to it as the fourth power (or within about 20% and as the square, for the pure crystal's). So near a sharp resonance it can be far from the rate at that very frequency. Mass and bonds interfere, so their separate parts don't add up to the whole. A resonance here is a frequency at which one scattering channel's phase shift rises through an odd multiple of π/2, where that channel scatters as strongly as it can. It may be sharp or very broad, and is counted only if the shift goes on by at least 0.1π before it falls back. The shifts are found with the crystal's spectrum smoothed over about 0.2% of its highest frequency, so a resonance that needs a sharper feature of that spectrum, such as a flat band's edge, isn't counted. In 200 tests on coarser grids of frequencies and wavevectors, 96% gave the same result within 3%. In the others the lowest resonance moved by up to 60%, or was found on only one grid.", "The pure crystal was relaxed in each method, at 0 K and with no thermal expansion. HSE06's was relaxed in r²SCAN with the hybrid's change in the forces and stress added, as found in a supercell of 64 atoms.", "Its harmonic force constants come from moving each atom by ±0.02 Å, in r²SCAN in a supercell of 216 atoms. HSE06's and PBEsol's are those, plus the method's own difference from r²SCAN in 64 atoms. Each supercell has one k-point, away from Γ, and a cutoff of 420 eV. The host's In has its d shell in the PAW core. The dipoles' long-range part has VASP's Born charges in PBEsol, and the electronic permittivity in r²SCAN from our DFT code. It's multiplied by 1.01 in HSE06 and 0.87 in PBEsol, as fitted to their distant force constants.", "Its third- and fourth-order constants were fitted to the forces in small, randomly shaken supercells, in r²SCAN and in PBEsol. HSE06 has no fit of its own. It takes r²SCAN's, with the third order multiplied by 1.04, the ratio of the two methods' cubic forces in one shaken supercell.", "The conductivity is the lattice's alone, with three-phonon, four-phonon and natural isotope scattering, and is a mean over directions unless one is named. Relaxation times were summed over a mesh of 29,791 wavevectors, except in the three lowest branches, which our own script summed over 6,000 distinct ones that crowd towards Γ. There the three- and four-phonon rates are interpolated, with the three-phonon ones near Γ calculated on meshes two and four times as fine. For longer waves than were calculated, both are taken to fall as the square of the frequency. What the full solution of the Boltzmann equation adds to the relaxation times' result was taken from a mesh of 9,261 wavevectors, and the tunnelling between branches was added."], "known_error": "This method missed our pass mark against measurements at 300 K. For 11 impurities that give few free carriers, r²SCAN's added thermal resistivity is typically off by a factor of 1.6, either way, where the mark was 1.5. The worst three are off by 2.5 to 3, and the conductivity itself typically by 22%. Of 21 pairs of their samples that differ clearly, 15 are in the right order. A twelfth impurity gave no result. The change in the force constants is cut off beyond the nearest atoms, in every method alike. Against r²SCAN's own forces for a frozen sound wave, on ten dopants, that put the bonds' part of the scattering off by about 10% in the middle of the acoustic band, and by a typical factor of 1.5 (2.7 at worst) at the lowest frequencies tested, either way. Against published calculations of 12 defects, r²SCAN's added resistivity is within 40% for nine. For three shallow dopants it's about two to four times smaller than theirs, which we haven't explained."}, "results": {"r²SCAN": {"mean_conductivity_at_300_K_W_per_m_K": {"pure": 63.4, "1e17 per cm³": 63.2, "1e18 per cm³": 61.2, "1e19 per cm³": 49.4, "1e20 per cm³": 27.9, "1e21 per cm³": 12.6}, "defects_per_cm3_that_lower_it_by": {"a tenth": 3.3e+18, "half": 6.5e+19}, "with_1e20_defects_per_cm3": {"fall_at_300_K_percent": 56, "added_thermal_resistivity_at_300_K_m_K_per_kW": 20, "conductivity_at_300_K_with_part_of_the_scattering_W_per_m_K": {"the change of mass alone": 54.3, "the change of the bonds alone": 27.7}, "other_conductivities_W_per_m_K": {"at 200 K": {"pure": 114, "with_defects": 39.4}, "at 400 K": {"pure": 41.8, "with_defects": 21.7}, "at 600 K": {"pure": 23.1, "with_defects": 14.8}, "with boundaries that limit free paths to 20 nm, at 300 K": {"pure": 5.05, "with_defects": 4.22}, "with boundaries that limit free paths to 100 nm, at 300 K": {"pure": 14.2, "with_defects": 9.57}, "with boundaries that limit free paths to 1000 nm, at 300 K": {"pure": 36.9, "with_defects": 17.8}}, "below_which_half_of_the_heat_is_carried_by_relaxation_times_at_300_K": {"frequency_THz": {"pure": 1.5}, "free_path_nm": {"pure": 620}}, "mean_scattering_rates_of_phonons_at_300_K_per_ns": {"0.5 THz": {"by_the_defects": 0.11, "by_their_mass_alone": 0.0026, "by_their_bonds_alone": 0.11, "in_the_pure_crystal": 1.2}, "1 THz": {"by_the_defects": 2.7, "by_their_mass_alone": 0.057, "by_their_bonds_alone": 2.8, "in_the_pure_crystal": 5.0}, "1.5 THz": {"by_the_defects": 31, "by_their_mass_alone": 0.55, "by_their_bonds_alone": 42, "in_the_pure_crystal": 5.9}, "2 THz": {"by_the_defects": 36, "by_their_mass_alone": 4.5, "by_their_bonds_alone": 41, "in_the_pure_crystal": 20}}}, "lowest_resonance": "none up to 3.2 THz, below which over 90% of the pure crystal's heat is carried", "the_guest's_neighbours": [{"to": "4 P", "distance_Å": 2.69, "stretching_constant_eV_per_Å2": 6.2}], "In's_neighbours_in_the_pure_crystal": [{"to": "4 P", "distance_Å": 2.58, "stretching_constant_eV_per_Å2": 5.6}], "principal_stiffnesses_against_moving_that_atom_alone_eV_per_Å2": {"Y": [9.7, 9.7, 9.7], "In in the pure crystal": [9.1, 9.1, 9.1]}}, "HSE06": {"mean_conductivity_at_300_K_W_per_m_K": {"pure": 70.2, "1e17 per cm³": 69.9, "1e18 per cm³": 67.6, "1e19 per cm³": 54.2, "1e20 per cm³": 30.6, "1e21 per cm³": 13.7}, "defects_per_cm3_that_lower_it_by": {"a tenth": 3.1e+18, "half": 6.3e+19}, "with_1e20_defects_per_cm3": {"fall_at_300_K_percent": 56, "added_thermal_resistivity_at_300_K_m_K_per_kW": 18, "conductivity_at_300_K_with_part_of_the_scattering_W_per_m_K": {"the change of mass alone": 60.2, "the change of the bonds alone": 30.4}, "other_conductivities_W_per_m_K": {"at 200 K": {"pure": 124, "with_defects": 43.2}, "at 400 K": {"pure": 46.4, "with_defects": 23.8}, "at 600 K": {"pure": 26.5, "with_defects": 16.4}, "with boundaries that limit free paths to 20 nm, at 300 K": {"pure": 5.17, "with_defects": 4.32}, "with boundaries that limit free paths to 100 nm, at 300 K": {"pure": 14.8, "with_defects": 10.1}, "with boundaries that limit free paths to 1000 nm, at 300 K": {"pure": 39.8, "with_defects": 19.4}}, "below_which_half_of_the_heat_is_carried_by_relaxation_times_at_300_K": {"frequency_THz": {"pure": 1.6}, "free_path_nm": {"pure": 690}}, "mean_scattering_rates_of_phonons_at_300_K_per_ns": {"0.5 THz": {"by_the_defects": 0.094, "by_their_mass_alone": 0.0023, "by_their_bonds_alone": 0.093, "in_the_pure_crystal": 1.1}, "1 THz": {"by_the_defects": 2.2, "by_their_mass_alone": 0.049, "by_their_bonds_alone": 2.3, "in_the_pure_crystal": 4.9}, "1.5 THz": {"by_the_defects": 25, "by_their_mass_alone": 0.43, "by_their_bonds_alone": 34, "in_the_pure_crystal": 4.6}, "2 THz": {"by_the_defects": 41, "by_their_mass_alone": 3.4, "by_their_bonds_alone": 49, "in_the_pure_crystal": 17}}}, "lowest_resonance": "none up to 3.5 THz, below which over 90% of the pure crystal's heat is carried", "the_guest's_neighbours": [{"to": "4 P", "distance_Å": 2.68, "stretching_constant_eV_per_Å2": 6.4}], "In's_neighbours_in_the_pure_crystal": [{"to": "4 P", "distance_Å": 2.56, "stretching_constant_eV_per_Å2": 5.8}], "principal_stiffnesses_against_moving_that_atom_alone_eV_per_Å2": {"Y": [9.9, 9.9, 9.9], "In in the pure crystal": [9.4, 9.4, 9.4]}}, "PBEsol": {"mean_conductivity_at_300_K_W_per_m_K": {"pure": 52.4, "1e17 per cm³": 52.2, "1e18 per cm³": 50.2, "1e19 per cm³": 39.7, "1e20 per cm³": 22.4, "1e21 per cm³": 10.4}, "defects_per_cm3_that_lower_it_by": {"a tenth": 2.7e+18, "half": 5.8e+19}, "with_1e20_defects_per_cm3": {"fall_at_300_K_percent": 57, "added_thermal_resistivity_at_300_K_m_K_per_kW": 26, "conductivity_at_300_K_with_part_of_the_scattering_W_per_m_K": {"the change of mass alone": 45.5, "the change of the bonds alone": 22.4}, "other_conductivities_W_per_m_K": {"at 200 K": {"pure": 97.6, "with_defects": 32.0}, "at 400 K": {"pure": 34.2, "with_defects": 17.4}, "at 600 K": {"pure": 18.5, "with_defects": 11.7}, "with boundaries that limit free paths to 20 nm, at 300 K": {"pure": 4.65, "with_defects": 3.78}, "with boundaries that limit free paths to 100 nm, at 300 K": {"pure": 12.4, "with_defects": 7.94}, "with boundaries that limit free paths to 1000 nm, at 300 K": {"pure": 30.6, "with_defects": 14.0}}, "below_which_half_of_the_heat_is_carried_by_relaxation_times_at_300_K": {"frequency_THz": {"pure": 1.4}, "free_path_nm": {"pure": 630}}, "mean_scattering_rates_of_phonons_at_300_K_per_ns": {"0.5 THz": {"by_the_defects": 0.17, "by_their_mass_alone": 0.0031, "by_their_bonds_alone": 0.17, "in_the_pure_crystal": 1.5}, "1 THz": {"by_the_defects": 5.1, "by_their_mass_alone": 0.07, "by_their_bonds_alone": 5.4, "in_the_pure_crystal": 4.5}, "1.5 THz": {"by_the_defects": 57, "by_their_mass_alone": 0.84, "by_their_bonds_alone": 73, "in_the_pure_crystal": 9.6}, "2 THz": {"by_the_defects": 35, "by_their_mass_alone": 6.1, "by_their_bonds_alone": 36, "in_the_pure_crystal": 27}}}, "lowest_resonance": "none up to 2.9 THz, below which over 90% of the pure crystal's heat is carried", "the_guest's_neighbours": [{"to": "4 P", "distance_Å": 2.67, "stretching_constant_eV_per_Å2": 6.3}], "In's_neighbours_in_the_pure_crystal": [{"to": "4 P", "distance_Å": 2.57, "stretching_constant_eV_per_Å2": 5.6}], "principal_stiffnesses_against_moving_that_atom_alone_eV_per_Å2": {"Y": [9.5, 9.5, 9.5], "In in the pure crystal": [8.9, 8.9, 8.9]}}}, "agreement": "At 300 K, 1e20 of these defects per cm³ lower the mean conductivity by 56% in r²SCAN, 56% in HSE06 and 57% in PBEsol. So the methods roughly agree on the added resistivity, whose largest value is 1.39 times the smallest. Beside that of the In that it replaces, the guest's mean stiffness is 7% higher in r²SCAN, 6% higher in HSE06 and 7% higher in PBEsol. In every method the change of the bonds alone scatters more than that of mass. None of them has a resonance in the range that was searched.", "structure": {"host": {"cell_in_Å": {"r²SCAN": {"a": 5.947}, "HSE06": {"a": 5.922}, "PBEsol": {"a": 5.932}}, "sites_in_r²SCAN": [["In", "4a", 0.0, 0.0, 0.0], ["P", "4c", 0.25, 0.25, 0.25]], "starting_structure": "a measured one from the Crystallography Open Database"}, "the_guest's_place_in_r²SCAN_as_fractions_of_the_cell": [0.001, 0.001, 0.999], "nearby_atoms_in_r²SCAN_in_Å_from_the_guest_with_x_along_a_and_y_in_the_plane_of_a_and_b": [["Y", 0.0, 0.0, 0.0], ["P", 1.55, 1.55, 1.56], ["P", -1.55, -1.55, 1.55], ["P", -1.56, 1.55, -1.55], ["P", 1.55, -1.56, -1.55], ["In", 3.0, 3.0, 0.01], ["In", -0.01, 3.0, -3.0], ["In", 3.0, -0.02, -3.0], ["In", -3.01, -3.01, 0.01], ["In", -3.01, 0.0, -3.0], ["In", 3.0, 0.0, 3.01], ["In", -0.01, -3.01, 3.01], ["In", 3.0, -3.01, 0.0], ["In", 0.0, -3.01, -3.0], ["In", -3.01, 3.0, 0.0], ["In", -3.01, -0.01, 3.01], ["In", 0.0, 3.0, 3.01]]}, "notes": {"on all the methods": ["These values are for this defect alone, spread at random, with no clusters or precipitates. The higher concentrations may be far more than the crystal can dissolve.", "Spin–orbit coupling is left out.", "In r²SCAN, the added resistivity at 1e20 per cm³ changes by 1.7% without the finest mesh of wavevectors, by relaxation times, and by 1.2% if the second neighbours' own force constants come from the strain alone.", "The pure crystal's own force constants and scattering rates were calculated once beforehand, in 161 core-hours, which the runs below leave out."]}, "run_times": ["r²SCAN relaxation in VASP, 2 runs (64 to 216 atoms): 361 to 558 s each on 32 vCPUs (AMD EPYC).", "r²SCAN relaxation in VASP (64 atoms): 55 s on 16 vCPUs (AMD EPYC).", "r²SCAN force constants in VASP (64 atoms): 583 s on 16 vCPUs (AMD EPYC).", "the change in the force constants, and the supercell's stability, 4 runs: 1 to 2 s each on 4 vCPUs (AMD EPYC, Intel Xeon).", "r²SCAN force constants in VASP, 2 runs (216 atoms): 1,204 to 1,320 s each on 32 vCPUs (AMD EPYC).", "the T-matrix, and the Boltzmann equation in phono3py, 3 runs: 397 to 754 s each on 16 vCPUs (AMD EPYC).", "the scattering's phase shifts, for any resonances, 3 runs: 71 to 83 s each on 16 vCPUs (Intel Xeon).", "HSE06 relaxation in VASP (64 atoms): 350 s on 16 vCPUs (AMD EPYC).", "HSE06 force constants in VASP (64 atoms): 1,705 s on 16 vCPUs (AMD EPYC).", "PBEsol relaxation in VASP, 2 runs (64 atoms): 229 to 230 s each on 16 vCPUs (Intel Xeon).", "PBEsol force constants in VASP (64 atoms): 194 s on 16 vCPUs (AMD EPYC)."]}